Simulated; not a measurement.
{"formula": "La6P5S", "space_group": "C2/m", "property": "Bader charges", "method": {"name": "r²SCAN+rVV10, with Bader's analysis of the density", "program": "our DFT code", "known_error": "In our tests on over 100 crystals, our DFT code's and VASP's mean charges of an element differed by 0.01 e in the median, and by about 0.3 e at most, in perchlorates, where our DFT code's match a calculation with all the electrons."}, "notes": ["A Bader charge is not an oxidation state: in a salt it's usually smaller, and in an alloy it also counts how the atoms share the space.", "Our own script averages the atoms' charges, and gives any maximum of the density on a bond between two like atoms of a non-metal or metalloid to those atoms.", "Electrons between the atoms, as in an electride, count as an atom's unless the density has a maximum there."], "values": {"mean_charges_e": {"La": 1.7, "P": -1.75, "S": -1.43}, "mean_basin_volumes_Å3": {"La": 22.4, "P": 32.6, "S": 29.9}}, "structure": {"cell": {"a": 7.37, "b": 12.771, "c": 7.369, "beta": 109.47}, "sites": [["La", "4i", 0.248, 0, 0.752], ["La", "8j", 0.248, 0.168, 0.2483], ["P", "2a", 0, 0, 0], ["P", "4g", 0, 0.3339, 0], ["P", "4h", 0, 0.1668, 0.5], ["S", "2d", 0, 0.5, 0.5]], "relaxed_in": "r²SCAN+rVV10", "starting_structure": "a calculated one from the Alexandria database"}, "ground_state": {"method": "r²SCAN+rVV10", "program": "our DFT code", "energy_above_hull_meV_per_atom": 0, "magnetic_order": "none"}, "run_times": {"this_property": ["Our DFT code, r²SCAN+rVV10 single point with Bader charges (12 atoms, 288 k-points): 24 s on 16 vCPUs (AMD EPYC)."]}}